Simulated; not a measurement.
{"material": "amorphous Si₃₄N₂₈C₂₀H₁₈ at 2.262 g/cm³", "family": "covalent amorphous films", "design": {"base": "Si", "second": "H", "second_percent": 18, "third": "N", "third_percent": 28, "fourth": "C", "fourth_percent": 20, "packing": 83}, "nominal_atomic_percent": {"C": 20.0, "H": 18.0, "N": 28.0, "Si": 34.0}, "method": "One cell of this glass, which learned potentials quenched from the melt and DFT then relaxed. One cell's values scatter about the glass's. Springs hindered gas molecules from forming while it was hot, and where there is Si they also hinder any O from bonding to C or H. The density is an input. So fast a quench leaves far more dangling bonds than a real film has, and the composition may really crystallise or unmix. VASP then calculated the cells in r²SCAN+rVV10 at one k-point, without spin. A cell counts as relaxed if no force is over 0.15 eV/Å. A learned potential proposes how the ions follow a strain or a field, and directions in which it slides are pinned. That can leave one cell's modulus a fifth too high. The moduli are Voigt's averages, an upper bound. Neighbours are counted within 0.4 Å of the sum of their covalent radii but not across four-membered rings, and their means are over the atoms other than hydrogen. The mean bond length averages each kind of bond's median, and leaves out bonds to hydrogen. The formation energy is from the elements' crystals and molecules, whose runs had their own cutoff and k-meshes, with no correction. The electrons' responses are plain r²SCAN's. The spectrum is of independent electrons on a finer mesh, with the empty bands raised by HSE06's shift. The index is at 633 nm, from ε∞ in a finite field, with that spectrum's dispersion. A defect's absorption can pull a cell's index below √ε∞.", "check_against_measurements": {"summary": "Against measurements on deposited films, at their measured densities, this method's mean error, and its root-mean-square error in a change, were: Young's modulus 15% high and 31% (9 cases, and 4 with no value); index 31% high and 76% (10 cases, and 7 with no value); dielectric constant κ 4% low and 23% (13 cases, and 1 with no value). Over amorphous materials of all sorts, they were 1% high and 2% for 50 bond lengths, and 1% high and 13% for 53 coordination numbers. The index did no better than predicting no change. No formation energy or thermal conductivity was compared.", "properties": {"Young's modulus": {"bar": "missed, with an error in a change of 31%, against a bar of 22% and 143% for predicting no change", "least_change_taken_as_resolved": "37%"}, "dielectric constant κ": {"bar": "missed, with an error in a change of 23%, against a bar of 15% and 40% for predicting no change", "least_change_taken_as_resolved": "27%"}, "mean bond length": {"bar": "missed, with an error in a change of 2.7% among films, against a bar of 2% and 22% for predicting no change", "least_change_taken_as_resolved": "4%"}, "mean coordination number": {"bar": "missed, with an error in a change of 13% (15% among films), against a bar of 10% and 69% for predicting no change", "least_change_taken_as_resolved": "17%"}}, "failed": {"refractive index": "an error in a change of 76%, against a bar of 3.5% and 18% for predicting no change"}}, "atoms_in_the_cell": {"C": 23, "H": 20, "N": 32, "Si": 39}, "density_g_per_cm3": 2.262, "youngs_modulus_gpa": 142.772, "mean_coordination": 3.468, "mean_bond_length_angstrom": 1.793, "formation_energy_ev_per_atom": -0.363, "pressure_gpa": -2.732, "bulk_modulus_gpa": 90.597, "shear_modulus_gpa": 57.692, "hse06_gap_between_levels_at_gamma_ev": 0.53, "failures": ["It gave no response to a field. Its ε∞ was very uneven or far too large, as a level in the gap can make it, and is left out."], "structure_from_the_learned_potential": {"cubic_cell_side_angstrom": 11.054, "positions_angstrom": {"C": [[8.256, 2.765, 8.878], [7.056, 5.516, 9.625], [0.076, 9.788, 10.614], [7.881, 8.876, 0.027], [0.975, 2.651, 10.571], [6.075, 3.675, 6.064], [4.169, 4.098, 1.214], [3.396, 3.146, 0.302], [7.274, 8.997, 6.525], [4.36, 5.585, 0.743], [10.499, 7.857, 2.112], [8.78, 2.813, 6.124], [10.461, 6.622, 1.622], [11.013, 2.14, 9.682], [7.98, 5.906, 7.104], [2.533, 8.483, 6.398], [10.347, 9.994, 9.527], [0.046, 1.336, 4.695], [7.532, 5.731, 8.285], [5.223, 2.892, 6.468], [7.884, 5.04, 3.998], [4.089, 6.516, 2.01], [3.739, 7.941, 6.13]], "H": [[9.699, 3.194, 6.603], [6.938, 9.125, 7.553], [0.616, 2.034, 5.332], [7.764, 10.187, 8.761], [10.893, 2.796, 8.815], [10.385, 6.508, 0.538], [3.775, 8.567, 3.566], [6.536, 8.354, 6.042], [1.843, 3.226, 6.448], [0.219, 1.147, 9.313], [5.334, 5.903, 6.357], [7.703, 6.096, 10.302], [8.885, 3.546, 8.441], [8.062, 7.916, 10.594], [5.132, 3.697, 1.541], [0.388, 4.841, 7.359], [7.7, 7.161, 2.32], [8.375, 8.854, 0.994], [4.561, 8.522, 6.582], [3.597, 4.164, 2.177]], "N": [[6.647, 0.719, 7.006], [8.247, 0.29, 4.594], [4.029, 0.318, 2.848], [10.825, 3.668, 2.398], [4.634, 4.347, 9.161], [3.881, 0.189, 6.464], [3.517, 9.758, 8.83], [8.252, 4.331, 3.017], [5.604, 10.758, 10.733], [3.828, 6.635, 8.888], [9.448, 1.696, 2.403], [1.058, 10.683, 6.979], [5.297, 7.937, 10.321], [5.908, 7.311, 4.161], [8.344, 0.682, 10.759], [2.338, 10.752, 4.415], [8.835, 7.756, 4.598], [0.142, 9.301, 4.702], [2.764, 0.176, 10.968], [2.567, 8.152, 10.897], [1.555, 5.406, 0.986], [8.708, 3.416, 0.325], [1.41, 9.846, 1.809], [6.905, 0.553, 2.028], [6.149, 2.535, 10.79], [5.643, 9.15, 1.927], [4.377, 1.449, 8.912], [9.536, 10.086, 2.602], [1.524, 1.445, 2.174], [5.66, 10.558, 4.503], [10.312, 8.452, 6.989], [9.443, 0.423, 7.088]], "Si": [[2.736, 6.655, 0.767], [5.597, 10.694, 2.732], [3.107, 5.082, 8.699], [8.093, 1.602, 7.472], [4.615, 2.85, 9.97], [0.06, 2.006, 2.902], [10.552, 10.182, 7.645], [4.109, 0.023, 9.862], [0.422, 5.236, 2.352], [8.772, 7.922, 6.348], [3.348, 5.72, 3.591], [6.705, 0.945, 0.296], [2.17, 1.762, 0.56], [4.895, 7.925, 2.845], [1.92, 4.195, 10.715], [1.719, 4.693, 6.687], [4.69, 6.577, 5.225], [8.465, 0.382, 2.848], [6.049, 9.109, 0.225], [0.859, 10.793, 5.202], [10.75, 9.55, 1.428], [4.98, 1.264, 7.28], [7.536, 6.896, 3.756], [2.738, 10.119, 7.27], [3.757, 8.173, 9.591], [4.0, 11.054, 4.685], [5.141, 6.026, 10.029], [8.552, 10.192, 9.988], [9.151, 3.351, 1.987], [2.324, 11.039, 2.709], [9.225, 2.098, 10.307], [6.986, 10.673, 5.635], [7.371, 3.647, 10.232], [7.754, 4.324, 5.79], [9.435, 1.209, 5.464], [0.726, 8.06, 5.815], [1.871, 9.733, 0.146], [1.24, 5.947, 4.573], [9.961, 8.732, 3.671]]}}, "structure_relaxed_by_dft": {"cubic_cell_side_angstrom": 11.054, "positions_angstrom": {"C": [[8.241, 2.741, 8.921], [6.967, 5.451, 9.76], [0.109, 9.842, 10.611], [7.915, 8.841, 0.001], [1.049, 2.642, 10.521], [5.861, 3.556, 5.785], [4.171, 4.131, 1.284], [3.403, 3.189, 0.385], [7.28, 9.069, 6.523], [4.311, 5.606, 0.775], [10.564, 7.86, 2.057], [8.689, 2.777, 6.095], [10.443, 6.615, 1.579], [11.005, 2.158, 9.7], [7.61, 5.365, 7.159], [2.564, 8.491, 6.416], [10.385, 10.05, 9.52], [0.049, 1.365, 4.7], [7.319, 5.491, 8.355], [5.061, 2.824, 6.36], [7.887, 5.055, 4.022], [4.037, 6.574, 2.03], [3.771, 7.94, 6.133]], "H": [[9.563, 3.267, 6.565], [6.977, 9.156, 7.564], [0.602, 2.072, 5.345], [7.772, 10.17, 8.759], [10.839, 2.833, 8.847], [10.348, 6.483, 0.493], [3.796, 8.596, 3.614], [6.626, 8.36, 6.003], [1.962, 3.222, 6.343], [0.172, 1.173, 9.273], [5.359, 5.863, 6.356], [7.666, 6.06, 10.354], [8.842, 3.541, 8.472], [8.057, 7.897, 10.52], [5.144, 3.756, 1.63], [0.316, 4.634, 7.309], [7.733, 7.175, 2.323], [8.415, 8.763, 0.965], [4.604, 8.507, 6.595], [3.564, 4.199, 2.268]], "N": [[6.641, 0.749, 7.009], [8.269, 0.268, 4.588], [4.05, 0.304, 2.841], [10.815, 3.676, 2.446], [4.566, 4.318, 9.176], [3.92, 0.146, 6.457], [3.552, 9.755, 8.835], [8.256, 4.432, 2.969], [5.64, 10.731, 10.736], [3.839, 6.63, 8.886], [9.47, 1.687, 2.407], [1.115, 10.737, 6.98], [5.289, 7.922, 10.351], [5.935, 7.316, 4.17], [8.358, 0.657, 10.769], [2.355, 10.799, 4.409], [8.868, 7.863, 4.563], [0.197, 9.333, 4.68], [2.826, 0.184, 10.994], [2.556, 8.155, 10.877], [1.533, 5.397, 0.998], [8.696, 3.389, 0.361], [1.438, 9.852, 1.807], [6.936, 0.544, 2.03], [6.125, 2.503, 10.829], [5.677, 9.149, 1.939], [4.389, 1.436, 8.925], [9.558, 10.071, 2.563], [1.527, 1.447, 2.165], [5.682, 10.583, 4.493], [10.39, 8.571, 6.967], [9.461, 0.449, 7.086]], "Si": [[2.71, 6.67, 0.778], [5.621, 10.705, 2.722], [3.069, 5.096, 8.71], [8.093, 1.619, 7.491], [4.598, 2.834, 10.0], [0.075, 2.015, 2.91], [10.622, 10.291, 7.674], [4.147, 0.007, 9.876], [0.381, 5.259, 2.36], [8.91, 8.381, 6.182], [3.351, 5.719, 3.599], [6.721, 0.923, 0.303], [2.207, 1.774, 0.56], [4.906, 7.943, 2.857], [1.937, 4.205, 10.747], [1.675, 4.655, 6.667], [4.725, 6.565, 5.233], [8.499, 0.366, 2.836], [6.082, 9.087, 0.232], [0.891, 10.844, 5.208], [10.775, 9.558, 1.389], [4.966, 1.252, 7.284], [7.567, 6.919, 3.763], [2.776, 10.128, 7.277], [3.762, 8.165, 9.596], [4.016, 11.036, 4.678], [5.112, 6.019, 10.085], [8.576, 10.184, 9.988], [9.148, 3.352, 2.018], [2.341, 11.052, 2.696], [9.238, 2.089, 10.338], [6.976, 10.738, 5.623], [7.35, 3.615, 10.294], [7.576, 4.193, 5.711], [9.434, 1.231, 5.453], [0.794, 8.095, 5.78], [1.902, 9.751, 0.145], [1.217, 5.951, 4.586], [10.061, 8.74, 3.602]]}}, "run_times": ["melt and quenches on learned NEPs in LAMMPS, and an anneal on PET-MAD-S 1.6, 6 runs (112 to 116 atoms): 5,391 to 7,233 s each on 4 vCPUs (AMD EPYC).", "r²SCAN+rVV10 relaxation in VASP, 6 runs (112 to 116 atoms): 354 to 1,349 s each on 16 vCPUs (AMD EPYC, Intel Xeon).", "r²SCAN response to a field in VASP, 3 runs (114 to 116 atoms): 943 to 1,948 s each on 16 vCPUs (AMD EPYC, Intel Xeon).", "r²SCAN response to a field in VASP (again, by damped steps, as the Born charges had missed their sum rule), 3 runs (114 to 116 atoms): 2,232 to 2,338 s each on 16 vCPUs (AMD EPYC, Intel Xeon).", "r²SCAN+rVV10 force constants in VASP, 3 runs (114 to 116 atoms): 457 to 836 s each on 16 vCPUs (AMD EPYC, Intel Xeon).", "r²SCAN+rVV10 elastic constants in VASP, 6 runs (112 to 116 atoms): 798 to 1,083 s each on 16 vCPUs (AMD EPYC, Intel Xeon).", "HSE06 levels in VASP, 4 runs (112 to 116 atoms): 91 to 680 s each on 16 vCPUs (AMD EPYC, Intel Xeon).", "r²SCAN optical spectrum in VASP, 4 runs (112 to 116 atoms): 309 to 811 s each on 16 vCPUs (AMD EPYC).", "r²SCAN response to a field in VASP, with no result: 99 s on 16 vCPUs (AMD EPYC)."]}